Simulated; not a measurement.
{"formula": "TaMo5", "space_group": "C2/m", "property": "Bader charges", "method": {"name": "r²SCAN, with Bader's analysis of the density", "program": "our DFT code", "known_error": "In our tests on over 100 crystals, our DFT code's and VASP's mean charges of an element differed by 0.01 e in the median, and by about 0.3 e at most, in perchlorates, where our DFT code's match a calculation with all the electrons."}, "notes": ["Sites are numbered by element in the order of the structure's list, and are given only where an element's atoms differ by 0.05 e or more.", "A Bader charge is not an oxidation state: in a salt it's usually smaller, and in an alloy it also counts how the atoms share the space.", "Our own script averages the atoms' charges, and gives any maximum of the density on a bond between two like atoms of a non-metal or metalloid to those atoms.", "Electrons between the atoms, as in an electride, count as an atom's unless the density has a maximum there.", "The values leave out spin–orbit coupling."], "structure": {"cell": {"a": 10.034, "b": 3.172, "c": 6.347, "beta": 108.4}, "sites": [["Ta", "2a", 0, 0, 0], ["Mo", "2c", 0, 0, 0.5], ["Mo", "4i", 0.3309, 0, 0.6626], ["Mo", "4i", 0.3319, 0, 0.1691]], "relaxed_in": "r²SCAN", "starting_structure": "a calculated one from the Alexandria database"}, "values": {"mean_charges_e": {"Ta": 0.6, "Mo": -0.12}, "charges_of_unlike_sites_e": {"Mo1": -0.02, "Mo2": -0.13, "Mo3": -0.16}, "mean_basin_volumes_Å3": {"Ta": 15.1, "Mo": 16.2}}, "ground_state": {"method": "r²SCAN", "program": "our DFT code", "energy_above_hull_meV_per_atom": 1, "magnetic_order": "none"}, "run_times": {"this_property": ["Our DFT code, r²SCAN single point with Bader charges (6 atoms, 972 k-points): 46 s on 4 vCPUs (AMD EPYC)."]}}